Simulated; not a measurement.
{"material": "YIn₃ on 4H-SiC(0001)", "family": "contacts to silicon carbide", "design": {"semiconductor": "4H-SiC", "face": "(0001)", "contact": "YIn3"}, "name": "YIn₃ on 4H-SiC(0001)", "semiconductor": "4H-SiC", "semiconductor_face": "(0001)", "contact": "YIn3", "contact_structure": "relaxed from COD 1539399", "contact_space_group": "Pm-3m", "spin": "none, so any magnetic order is left out", "terminating_element": null, "segregated_element": null, "method": "Periodic cells of alternating semiconductor and contact, each with two interfaces and its own orientation of the contact, which takes the strain. The learned potential PET-MAD chose each cell's endings and arrangement. Our DFT code then relaxed all but the semiconductor's middle in r²SCAN (PAW, 480 eV). A barrier joins r²SCAN's Fermi level to the bulk's HSE06 band edges through the electrostatic potential in that middle, with spin–orbit coupling in the valence edge. It is the named face's, and the interface energy is the mean of that face's and the opposite one's. The interface energy is against the bulk semiconductor and the strained contact, whose strain energy is the learned potential's, at the chemical potentials given, which are in the middle of any range that is left free, and against the pure element for any added atoms. That with no reservoir has each cell at the potentials that favour it least, of those that the two crystals allow. A relaxation has settled once its forces are under 0.12 eV/Å and the next step promises under 0.03 eV, or once they are under 0.35 eV/Å and two steps have gained under 0.03 eV.", "check_against_measurements": {"summary": "This method failed its comparison with measurements on such contacts. Against 8 published barriers of cleanly laid or reacted contacts on bare 6H-SiC, it was 0.39 eV off (root mean square), and 0.18 eV too high on average. Seven more, on oxygen-covered 3C-SiC, were 0.71 eV too low. Over all 15, the difference between two contacts was 0.51 eV off, which is worse than the 0.41 eV of predicting none, and had the right sign in only 12 of 23 pairs that differ by 0.2 eV or more. Most compounds, and interface energies, are unchecked. The calculated gaps are 0.11 to 0.14 eV under the measured ones in Hara's thesis (Kyoto University). So these values are this method's, and aren't known to be a real contact's.", "properties": {}}, "notes": ["with one cell, the barrier is that of the arrangement found, and another search could give a different one", "on this polar face the barrier is rough, as the potential's slope in the semiconductor's middle is followed in a straight line to the face", "every interface is clean and at 0 K; the search lets the outer 3 to 4 Å of each crystal mix, which for a reactive metal can take up most or all of the contact, as that may be only 11 Å thick", "the search is short and can miss the lowest arrangement, and the barriers have no image lowering or band bending", "the k-mesh is shifted to leave out the zone's centre, so states at a band's very edge aren't sampled; a negative barrier means that the Fermi level lies in the band, and its size is rough", "VASP supplied the band edges' small steps from the k-mesh to the true extrema, and the spin–orbit shift", "the search could add or remove outer atoms, so the element that meets the contact needn't be the one that usually ends this face"], "electron_barrier_eV": 1.24, "hole_barrier_eV": 1.9, "hse06_band_gap_eV": 3.14, "interface_energy_J_per_m2": 1.33, "interface_energy_with_no_reservoir_J_per_m2": 1.94, "values_are": "means over the cells", "cells_without_a_result": 0, "barrier_standard_error_eV": 0.27, "barrier_standard_error_is": "from the 0.27 eV by which such a contact's cells usually scatter", "chemical_potentials_against_the_elements_eV": {"Si": -0.36, "C": -0.36, "Y": -1.08, "In": -0.36}, "cells": [{"contact_face": "(111)", "contact_strains_percent": [-5.7, -5.7], "area_angstrom2": 32.8, "formula": "C36In11Si39Y5", "electron_barrier_eV": 1.24, "hole_barrier_eV": 1.9, "interface_energy_J_per_m2": 1.33, "rough_electron_barrier_at_the_opposite_face_eV": 2.57, "k_mesh": [6, 6, 1], "largest_force_eV_per_angstrom": 0.105, "relaxation_settled": true, "thickest_mixed_layer_angstrom": 0.0, "contact_atoms": 16, "contact_atoms_over_3.6_angstrom_from_the_semiconductors": 11, "structure_from_the_learned_potential": {"lattice_angstrom": [[6.152, 0.0, 0.0], [-3.076, 5.327, 0.0], [-0.273, -0.17, 36.788]], "species": ["In", "In", "In", "Y", "Y", "Si", "Si", "Si", "C", "C", "C", "C", "Si", "Si", "Si", "Si", "C", "C", "C", "C", "Si", "Si", "Si", "Si", "C", "C", "C", "C", "Si", "Si", "Si", "Si", "C", "C", "C", "C", "Si", "Si", "Si", "Si", "C", "C", "C", "C", "Si", "Si", "Si", "Si", "C", "C", "C", "C", "Si", "Si", "Si", "Si", "C", "C", "C", "C", "Si", "Si", "Si", "Si", "C", "C", "C", "C", "Si", "Si", "Si", "Si", "C", "C", "C", "C", "Si", "Si", "Si", "Si", "In", "Y", "In", "In", "In", "Y", "In", "In", "In", "Y", "In"], "cartesian_positions_angstrom": [[0.069, 3.589, -15.577], [4.606, 0.868, -15.667], [3.055, 3.552, -15.666], [1.528, 0.881, -14.366], [4.609, 2.661, -12.861], [2.794, 5.162, -12.254], [1.536, 2.982, -12.255], [0.278, 5.163, -12.255], [-1.541, 2.661, -10.422], [1.536, 2.675, -10.373], [3.061, 5.318, -10.373], [0.01, 5.319, -10.372], [-0.03, 1.789, -9.806], [3.101, 1.789, -9.804], [-1.54, 4.406, -9.806], [1.536, 4.437, -9.719], [3.074, 1.773, -7.886], [-0.0, 1.774, -7.887], [-1.539, 4.439, -7.888], [1.536, 4.437, -7.845], [1.537, 0.886, -7.261], [3.082, 3.546, -7.249], [-0.008, 3.546, -7.248], [4.613, 0.893, -7.249], [-0.002, 3.55, -5.347], [1.538, 0.888, -5.352], [3.077, 3.55, -5.348], [4.613, 0.889, -5.348], [1.538, 4.439, -4.731], [3.075, 1.775, -4.729], [-1.538, 4.44, -4.73], [0.0, 1.774, -4.729], [1.538, 4.44, -2.836], [3.076, 1.776, -2.836], [-1.538, 4.44, -2.836], [0.0, 1.776, -2.836], [0.0, 0.0, -2.205], [-1.538, 2.664, -2.205], [3.076, 0.0, -2.205], [1.538, 2.664, -2.205], [0.0, 0.0, -0.312], [-1.538, 2.664, -0.312], [3.076, 0.0, -0.312], [1.538, 2.664, -0.312], [1.538, 4.44, 0.312], [3.076, 1.776, 0.312], [-1.538, 4.44, 0.312], [0.0, 1.776, 0.312], [1.538, 4.44, 2.199], [3.076, 1.776, 2.199], [-1.538, 4.44, 2.199], [0.0, 1.776, 2.199], [0.0, 3.552, 2.83], [1.538, 0.888, 2.83], [3.076, 3.552, 2.83], [4.614, 0.888, 2.83], [0.002, 3.552, 4.736], [1.538, 0.888, 4.727], [3.077, 3.553, 4.727], [4.615, 0.888, 4.727], [1.543, 4.442, 5.351], [3.077, 1.777, 5.342], [-1.541, 4.442, 5.35], [0.001, 1.772, 5.35], [3.074, 1.777, 7.23], [1.544, 4.446, 7.25], [0.001, 1.772, 7.25], [-1.543, 4.446, 7.25], [0.002, 5.331, 7.86], [1.539, 2.668, 7.86], [4.611, 2.665, 7.856], [-3.076, 5.33, 7.9], [0.003, 5.328, 9.746], [1.537, 2.671, 9.746], [4.608, 2.663, 9.744], [-3.076, 5.328, 9.864], [3.064, 1.773, 10.372], [-1.5, 4.421, 10.409], [0.001, 1.82, 10.411], [1.501, 4.421, 10.439], [-0.136, 3.481, 12.736], [0.032, 0.016, 12.855], [3.334, 1.92, 12.97], [3.088, -0.024, 15.211], [1.528, 2.678, 15.205], [-1.554, 2.649, 15.789], [0.112, 0.062, 15.978], [-1.797, 4.277, 18.661], [2.775, 1.586, 18.442], [1.255, 4.259, 18.08], [-0.257, 1.61, 18.658]]}, "structure_relaxed_in_r2scan": {"lattice_angstrom": [[6.152, 0.0, 0.0], [-3.076, 5.327, 0.0], [-0.269, -0.195, 36.926]], "species": ["In", "In", "In", "Y", "Y", "Si", "Si", "Si", "C", "C", "C", "C", "Si", "Si", "Si", "Si", "C", "C", "C", "C", "Si", "Si", "Si", "Si", "C", "C", "C", "C", "Si", "Si", "Si", "Si", "C", "C", "C", "C", "Si", "Si", "Si", "Si", "C", "C", "C", "C", "Si", "Si", "Si", "Si", "C", "C", "C", "C", "Si", "Si", "Si", "Si", "C", "C", "C", "C", "Si", "Si", "Si", "Si", "C", "C", "C", "C", "Si", "Si", "Si", "Si", "C", "C", "C", "C", "Si", "Si", "Si", "Si", "In", "Y", "In", "In", "In", "Y", "In", "In", "In", "Y", "In"], "cartesian_positions_angstrom": [[0.047, 3.576, -15.593], [4.618, 0.861, -15.66], [3.042, 3.581, -15.645], [1.531, 0.89, -14.361], [4.612, 2.652, -12.825], [2.793, 5.162, -12.239], [1.536, 2.99, -12.239], [0.284, 5.156, -12.241], [-1.537, 2.662, -10.42], [1.538, 2.678, -10.367], [3.062, 5.318, -10.368], [0.013, 5.318, -10.368], [-0.026, 1.789, -9.795], [3.103, 1.789, -9.795], [-1.538, 4.408, -9.795], [1.538, 4.438, -9.7], [3.075, 1.774, -7.884], [0.001, 1.774, -7.884], [-1.538, 4.44, -7.884], [1.538, 4.438, -7.836], [1.538, 0.887, -7.259], [3.083, 3.546, -7.244], [-0.007, 3.546, -7.244], [4.614, 0.896, -7.244], [-0.002, 3.55, -5.346], [1.538, 0.887, -5.352], [3.078, 3.55, -5.346], [4.614, 0.89, -5.346], [1.538, 4.439, -4.732], [3.075, 1.775, -4.73], [-1.538, 4.44, -4.73], [0.001, 1.775, -4.73], [1.538, 4.44, -2.836], [3.076, 1.776, -2.836], [-1.538, 4.44, -2.836], [0.0, 1.776, -2.836], [0.0, 0.0, -2.205], [-1.538, 2.664, -2.205], [3.076, 0.0, -2.205], [1.538, 2.664, -2.205], [0.0, 0.0, -0.312], [-1.538, 2.664, -0.312], [3.076, 0.0, -0.312], [1.538, 2.664, -0.312], [1.538, 4.44, 0.312], [3.076, 1.776, 0.312], [-1.538, 4.44, 0.312], [0.0, 1.776, 0.312], [1.538, 4.44, 2.199], [3.076, 1.776, 2.199], [-1.538, 4.44, 2.199], [0.0, 1.776, 2.199], [0.0, 3.552, 2.83], [1.538, 0.888, 2.83], [3.076, 3.552, 2.83], [4.614, 0.888, 2.83], [0.003, 3.553, 4.739], [1.539, 0.889, 4.726], [3.078, 3.554, 4.728], [4.617, 0.889, 4.727], [1.545, 4.444, 5.348], [3.077, 1.777, 5.338], [-1.539, 4.444, 5.348], [0.003, 1.772, 5.348], [3.078, 1.777, 7.224], [1.55, 4.447, 7.248], [0.006, 1.772, 7.249], [-1.538, 4.447, 7.248], [0.008, 5.334, 7.858], [1.547, 2.668, 7.859], [4.613, 2.664, 7.85], [-3.07, 5.331, 7.896], [0.014, 5.335, 9.746], [1.551, 2.672, 9.745], [4.61, 2.662, 9.73], [-3.066, 5.333, 9.878], [3.075, 1.775, 10.378], [-1.482, 4.418, 10.4], [0.009, 1.835, 10.4], [1.504, 4.419, 10.449], [-0.176, 3.452, 12.732], [0.036, 0.025, 12.798], [3.315, 1.925, 12.97], [3.071, -0.045, 15.172], [1.49, 2.677, 15.169], [-1.589, 2.638, 15.792], [0.127, 0.076, 15.966], [-1.83, 4.268, 18.75], [2.761, 1.58, 18.612], [1.221, 4.246, 18.031], [-0.282, 1.587, 18.745]]}}], "notes_on_the_results": {"notes": ["the search could add or remove atoms at the chemical potentials given, as if from a reservoir, and the interface energy includes what that gained; had the two crystals been their only source, with pure elements left over, the same cells would give 1.94 J/m², or less if those elements reacted in turn"]}, "run_times": ["structure search with the learned potential PET-MAD (91 atoms): 445 s on 16 vCPUs (AMD EPYC).", "r²SCAN relaxation in our DFT code (91 atoms): 91 s on 16 vCPUs (AMD EPYC).", "r²SCAN single point in our DFT code (91 atoms): 376 s on 16 vCPUs (Intel Xeon)."]}